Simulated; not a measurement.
{"formula": "GaSi2Te6", "space_group": "C2/c", "property": "band gap", "method": {"name": "HSE06, without phonons or spin–orbit coupling, but for the values that name the coupling", "program": "dft", "known_error": "In our tests HSE06 closed several narrow gaps, of up to 0.3 eV, and an optical one of 0.75 eV. A zero can also be false where the real crystal has a lower symmetry."}, "notes": ["The calculation keeps the crystal's symmetry, so it could miss a gap that needs orbitals or charges to order, or atoms to pair."], "structure": {"cell": {"a": 13.672, "b": 14.539, "c": 6.529, "beta": 115.57}, "sites": [["Ga", "4e", 0, 0.1977, 0.25], ["Si", "8f", 0.2075, 0.4212, 0.3312], ["Te", "8f", 0.0976, 0.0867, 0.607], ["Te", "8f", 0.1346, 0.2746, 0.1154], ["Te", "8f", 0.1423, 0.4256, 0.6364]], "relaxed_in": "r²SCAN+rVV10", "starting_structure": "a calculated one from the Alexandria database"}, "values": {"band_gap_eV": 0.0, "band_gap_with_spin_orbit_eV": 0.0}, "ground_state": {"method": "r²SCAN+rVV10", "program": "dft", "energy_above_hull_meV_per_atom": 97, "band_gap_eV": 0.0, "band_gap_with_spin_orbit_eV": 0.0, "magnetic_order": "none"}, "notes_on_the_results": {"notes": ["When HSE06 is made self-consistent with spin–orbit coupling, there is still no gap."]}, "run_times": {"this_property": ["HSE06 single point with band energies (18 atoms, 36 k-points, bands at 10 k-points): 55 s on 32 vCPUs (Intel Xeon).", "r²SCAN+SOC single point with band energies (18 atoms, 45 k-points, with a search for the band edges over many further k-points): 62 s on 16 vCPUs (Intel Xeon).", "HSE06+SOC single point with band energies (18 atoms, 36 k-points, bands at 1 k-point): 17 min on 8 vCPUs (Intel Xeon).", "r²SCAN single point (18 atoms, 18 k-points): 23 s on 4 vCPUs (Intel Xeon).", "r²SCAN single point (18 atoms, 160 k-points): 30 s on 16 vCPUs (Intel Xeon).", "r²SCAN single point with band energies (18 atoms, 80 k-points, bands at 110 k-points): 68 s on 16 vCPUs (Intel Xeon).", "Together these used 3.4 vCPU-hours."]}}